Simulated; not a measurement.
{"formula": "La3BiO3", "space_group": "C2/m", "property": "surface energy and band edges", "of": {"face": "(1 0 0)", "termination": "O, with La2Bi at 0.74 Å beneath it as cut"}, "method": {"name": "r²SCAN on a slab, with HSE06 for the band edges that are marked so", "program": "dft", "known_error": "In our tests on ten faces, ionisation energies were on average 0.4 eV off in HSE06 and 0.8 in r²SCAN, and up to 1.1 and 1.7 too low (MgO), and seven faces' affinities 0.3 and 0.4 eV off on average, and up to 0.9 and 1.2; the surface energy is untested."}, "notes": ["The band edges are the crystal's own, and leave out the face's states in the gap.", "The cut breaks 7.7 La–Bi (3.64 Å) and 3.9 La–O (2.34 Å) bonds per nm², for the two new faces together.", "The slab is bare and stoichiometric. A learned potential (PET-OMat) chose its cut and starting positions, from which r²SCAN relaxed it, with its middle held. A reconstruction may have been missed.", "The remaining notes are on the crystal's structure and ground state.", "With spin–orbit coupling a gap in r²SCAN is usually too narrow, so it needn't be nearer the real one than the gap without."], "values": {"surface_energy_J_per_m2": 0.61, "ionisation_energy_eV": 2.51, "electron_affinity_eV": 1.68, "ionisation_energy_hse06_eV": 2.56, "electron_affinity_hse06_eV": 1.49, "gap_at_face_eV": 0.47, "filled_surface_states_above_valence_top_eV": 0.35, "tensile_surface_stress_averaged_over_directions_N_per_m": 0.9, "outer_atoms_move_out_from_slab_middle_A": {"O": -0.17}}, "structure": {"cell": {"a": 13.943, "b": 4.163, "c": 12.409, "beta": 118.79}, "sites": [["La", "4i", 0.1207, 0, 0.4427], ["La", "4i", 0.1285, 0, 0.9021], ["La", "4i", 0.3492, 0, 0.7954], ["Bi", "4i", 0.3768, 0, 0.3171], ["O", "4i", 0.0631, 0, 0.2009], ["O", "4i", 0.3105, 0, 0.5898], ["O", "4i", 0.341, 0, 0.9888]], "relaxed_in": "r²SCAN", "starting_structure": "a guess, made by putting other elements into another crystal's structure, and relaxing or resizing it with learned potentials", "slab": {"atoms": 42, "thickness_A": 18.3, "surface_cell": {"a": 4.16, "b": 12.41, "gamma": 90.0}}}, "ground_state": {"method": "r²SCAN", "program": "dft", "energy_above_hull_meV_per_atom": 0, "magnetic_order": "none"}, "notes_on_the_results": {"notes": ["The values leave out spin–orbit coupling, which takes the crystal's gap from 0.83 to 0.68 eV, and can move both band edges.", "The remaining notes are on the crystal's structure and ground state.", "At its size, the gap in r²SCAN is typically 20 to 40% too narrow, by our tests, and can be under half the real one."]}, "run_times": {"this_property": ["The learned potential PET-OMat, first guess at the structure, which DFT may not use (14 atoms): 15 s on 4 vCPUs (AMD EPYC).", "The learned potential PET-OMat, screening and relaxations of candidate slabs, 3 runs (at most 128 atoms): from 56 s (1 face) to 5.2 min (16 faces) on 16 vCPUs, summing to 7.2 min.", "r²SCAN relaxation in a fixed cell, 8 runs (cell with vacuum): from 40 s (28 atoms, 12 k-points, 7 steps) to 5.9 min (112 atoms, 9 k-points, 8 steps) on 16 vCPUs (AMD EPYC), summing to 18 min.", "r²SCAN single point, 10 runs: from 20 s (28 atoms, 21 k-points, cell with vacuum) to 6.3 min (112 atoms, 25 k-points, cell with vacuum) on 16 vCPUs (AMD EPYC), summing to 20 min.", "r²SCAN single point, 2 runs: 37 s (14 atoms, 126 k-points) and 44 s (28 atoms, 8 k-points, cell with vacuum) on 4 vCPUs (AMD EPYC).", "r²SCAN single point with band energies, 2 runs (cell with vacuum): 56 s (42 atoms, 21 k-points, bands at 21 k-points) and 8.1 min (112 atoms, 25 k-points, bands at 14 k-points) on 16 vCPUs (AMD EPYC).", "r²SCAN single point with band energies, 2 runs (14 atoms, bands at 1 k-point): 18 s (81 k-points) and 19 s (54 k-points) on 4 vCPUs (AMD EPYC).", "HSE06 single point with band energies (14 atoms, 54 k-points, bands at 3 k-points): 46 s on 16 vCPUs (AMD EPYC).", "HSE06 single point, 2 runs (cell with vacuum): 29 min (28 atoms, 8 k-points) and 90 min (56 atoms, 5 k-points) on 16 vCPUs (AMD EPYC).", "HSE06 single point (70 atoms, 4 k-points, cell with vacuum): 3.8 h on 32 vCPUs (Intel Xeon).", "Together these used 168 vCPU-hours.", "These runs were for 3 cuts of its faces together."]}}